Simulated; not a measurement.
{"subject": "CdTe with P on 1.56% of the Te sites (2.3×10²⁰ cm⁻³)", "series": ["Dopants on 1.56% of the Te sites of CdTe (2.3×10²⁰ cm⁻³)", "P on Te in CdTe"], "host": {"name": "CdTe", "space_group": "F-43m", "conventional_vectors_ang": {"a": [6.517, 0.0, 0.0], "b": [0.0, 6.517, 0.0], "c": [0.0, 0.0, 6.517]}, "about": "Its lattice was relaxed beforehand in our DFT code, with r²SCAN+rVV10.", "conduction_edge_at": "Γ", "valence_edge_at": "Γ"}, "cell": {"about": "One neutral dopant in a periodic cell with the undoped lattice, so the dopants form an ordered array, all of them substitutional, with no pairs, clusters or compensating defects. It doesn't show whether so much can be dissolved, or how much of it would be active in a real sample. In particular, one neutral dopant can't form a negative DX centre by taking another's electron.", "formula": "Cd64Te63P", "nearest_dopants_apart_ang": 18.4, "vectors_ang": [[0.0, 13.034, 13.034], [13.034, 0.0, 13.034], [13.034, 13.034, 0.0]]}, "structure": {"method": "r²SCAN in VASP 6.6.1 (our patched build), on a k-mesh of 3×3×3, through Γ, with our own optimiser. PBEsol first relaxed 6 starts with no symmetry in a cell of 64 atoms: the dopant on its site, with its neighbours moved out or in, with a bond broken in either of two ways, and shaken. r²SCAN then relaxed the lowest few there, each with the symmetry that it nearly had, and the best once more with no symmetry and a bond stretched. The lowest, and up to three others that might be lower at this concentration, were then relaxed in this cell. A form with less symmetry is taken only if it's lower by about 0.03 eV. In r²SCAN, a dopant whose valence differs from the replaced atom's began with a moment, and unless one is given lost it, or was lower without it. A hybrid's own relaxation, which wasn't run, might trap a carrier that this leaves free.", "site": "Te site, beside 4 Cd", "point_group": "-43m", "keeps_the_site's_symmetry": true, "dopant's_move_ang": 0.0, "bonds_ang": ["Cd 2.501", "Cd 2.501", "Cd 2.501", "Cd 2.501"], "the_replaced_atom's_bonds_ang": ["Cd 2.822", "Cd 2.822", "Cd 2.822", "Cd 2.822"], "atoms_near_the_dopant_ang": ["P 0.000 0.000 0.000", "Cd -1.444 1.444 1.444", "Cd 1.444 -1.444 1.444", "Cd -1.444 -1.444 -1.444", "Cd 1.444 1.444 -1.444"]}, "lattice_strain": {"method": "r²SCAN in VASP 6.6.1 (our patched build): the doped cell's stress, less the undoped cell's and corrected for the plane waves' cutoff and the forces left on its atoms, over the host's stiffness. This is the strain that would free the cell, to first order, averaged over the dopant's orientations. It includes the free carriers' own effect. The bands below are at the undoped lattice, and the gap's further change is the undoped host's under this strain, in r²SCAN.", "known_error": "Against measured lattices, for 17 dopants in Si, Ge, diamond, GaAs, GaSb and two oxides, the median error in the strain over the dopants' density was 0.25 Å³, or 9%, with every sign right, which passed our check. In those oxides, Nb's in SrTiO₃ was 1% too large, and Sn's in In₂O₃ 37% too small. It has no layered host.", "mean_linear_strain_percent": -0.179, "linear_strain_over_the_dopants'_density_ang3": -7.91, "gap's_further_change_eV": 0.017}, "bands": {"method": "Each method is a self-consistent run in VASP 6.6.1 (our patched build) on the structure above, with a Gaussian smearing of 0.08 eV and no spin–orbit coupling. Our own script unfolds its orbitals by projecting them on the host's Bloch states. A doped cell's band edge is where most of the weight of the host's edge state has gone, so the dopant's own states may lie in the gap beyond it. Where the dopant splits degenerate states, an edge or valley is the mean of those that fold onto one k-point of the cell. Changes are from the same cell with no dopant, and an edge's own shift is against the mean potential at the cores of the host's atoms beyond the dopant's neighbours. A share on an atom is that of the weight within all the atoms' spheres. Carriers count as free where over half of their orbital (or 35%, if that gives a whole number of them) lies on the host's few states nearest the edge, or nearly all on its nearest dozen, and the edge itself holds some. Two filled orbitals that share one such state evenly count as one. The plane waves reach 330 eV, with the PAW files Cd_GW, P_GW and Te_GW. The undoped host's Fermi surface for that many carriers comes from fine k-meshes of its primitive cell, in the same method, at 0 K, and gives the rigid bands' values. The unfolded band's shift and slope at 4 pairs of k-points then give the values with the dopant, and those with the same carriers in a uniform background in its place. Those points lie away from the array's Bragg planes, on HSE06's surface for the nearest of 0.5, 1, 2 or 3 carriers in the cell. An ordered array also slows an orbital just by mixing in the host's states that it folds nearby, as a random alloy wouldn't. So the slope is divided by that which the same mixture of up to 14 of the nearest would have in the rigid bands. The Fermi level and the edges keep the array's repulsion between those states, except among nearly level ones, whose mean is taken. The optical mass is ne²/ε₀ωp², with ωp unscreened, so a measured plasma edge lies lower by about √ε∞. It has no enhancement by phonons. None of these functionals has the carriers' dynamical screening, which narrows a real doped crystal's gap, and only the hybrid has part of their exchange. The absorption edge is the lowest vertical transition that the carriers don't block, whether or not it's allowed, with no excitons or band tails. The band that holds no carriers is taken to shift as its edge does. The array folds host states near the valence edge onto each other, and the dopant's self-consistent potential mixes them. The scattering potential is the root-mean-square matrix element between those that first become nearly level, about 0.12 eV from the edge and 0.42 Å⁻¹ apart, times the cell's volume. Where a second band is nearly level at the same wavevector, the mean includes the element with it too, which may be zero by symmetry. In the Born approximation the rate of scattering between them goes as its square. It isn't a mobility, and says nothing of scattering between other states. It's left out where the dopant mixes them strongly with further levels.", "known_error": "The masses missed our check against measured plasma energies: for 10 pairs of host and dopant, HSE06's median error was 32%, and the meta-GGAs' 19 to 34%. In HSE06, Mo in In₂O₃ got no mass, and counts as a miss. P in Ge was within 1%, Sn in In₂O₃ about 10% too light, C in GaAs 45% too heavy, and Nb in SrTiO₃ 65% too light. Two labs' masses for Al in ZnO themselves differ by a factor of 1.8. The rise of the absorption edge, or of the Fermi level over the valence edge, missed our check: for 10 donors in oxides and GaN, HSE06's was always above the measured one, by a median of 0.24 eV, or 82%, and the meta-GGAs' by 0.23 to 0.29 eV. It had the right order in 39 of the 41 pairs of one lab's samples that differ by over 0.05 eV. The gap's narrowing by carriers missed our check: for Si in β-Ga₂O₃ and Zn in GaAs, HSE06 gave only about 12% of that inferred from measurements, and the meta-GGAs about 5%. In our tests on F in ZnO and Al in Si, a cutoff of 620 eV with finer grids moved the meta-GGAs' change of gap, Fermi level and mass by at most 1%. For Al in 54 atoms of Si, a finer k-mesh moved HSE06's by 3%, 1% and under 1%. The array's shape matters. For 147 dopants in two shapes of cell, scaled to one concentration, r²SCAN's change of gap differed by a median of 0.012 eV (28% of it), and for one in ten by over 0.04 eV, or more than its own size. Between two shapes of cell, for 120 donors and acceptors in r²SCAN, the dopant's effect on the Fermi level differed by a median of 0.006 eV (2% of its depth), and for one in ten by over 0.04 eV (9%). Its effect on the mass differed by under 4% of the mass for nine in ten. ", "r²SCAN, a meta-GGA": {"k_mesh": "3×3×3, through Γ", "spin": "It was run without spin.", "outcome": "Each dopant gives 1 free hole to the host's valence band, or 2.3×10²⁰ cm⁻³.", "undoped_gap_eV": 1.208, "gap_change_eV": -0.022, "conduction_edge": {"shift_eV": 0.011, "weight_kept_percent": 100, "on_the_dopant_percent": 0.8}, "valence_edge": {"shift_eV": 0.033, "weight_kept_percent": 96, "on_the_dopant_percent": 2.9}, "free_holes": {"with_the_dopant": {"fermi_level_below_the_valence_edge_eV": 0.077, "fermi_level_below_the_conduction_edge_eV": 1.263, "absorption_edge's_rise_eV": 0.124, "optical_mass_in_electron_masses": 0.609, "unscreened_plasma_energy_eV": 0.715}, "undoped_in_a_uniform_background": {"gap_change_eV": 0.007, "fermi_level_below_the_valence_edge_eV": 0.081, "absorption_edge's_rise_eV": 0.157, "optical_mass_in_electron_masses": 0.588, "unscreened_plasma_energy_eV": 0.728}, "undoped_with_rigid_bands": {"fermi_level_below_the_valence_edge_eV": 0.081, "absorption_edge's_rise_eV": 0.15, "optical_mass_in_electron_masses": 0.586, "unscreened_plasma_energy_eV": 0.729, "states_at_the_fermi_level_per_eV_cm3": 4.3e+21}, "rigid_bands'_change_with_spin_orbit_coupling": {"fermi_level's_depth_eV": 0.075, "optical_mass_percent": 3}}, "band_at_the_fermi_surface": {"slope_over_the_undoped_band's": 0.96, "at_each_pair_of_k_points": [0.98, 0.96, 0.96, 0.96], "with_only_the_seven_nearest_put_down_to_the_array": 0.96, "with_the_array's_own_slowing": 0.93, "weight_kept_percent": 94, "on_the_dopant_percent": 3.3, "mostly_in_its_shell": "p", "on_the_replaced_atom_when_undoped_percent": 1.3}, "scattering_potential_for_holes_eV_ang3": 44.0}, "TASK, a meta-GGA made for band gaps": {"k_mesh": "3×3×3, through Γ", "spin": "It was run without spin.", "outcome": "Each dopant gives 1 free hole to the host's valence band, or 2.3×10²⁰ cm⁻³.", "undoped_gap_eV": 1.981, "gap_change_eV": -0.024, "conduction_edge": {"shift_eV": 0.013, "weight_kept_percent": 100, "on_the_dopant_percent": 0.7}, "valence_edge": {"shift_eV": 0.038, "weight_kept_percent": 95, "on_the_dopant_percent": 3.2}, "free_holes": {"with_the_dopant": {"fermi_level_below_the_valence_edge_eV": 0.078, "fermi_level_below_the_conduction_edge_eV": 2.034, "absorption_edge's_rise_eV": 0.117, "optical_mass_in_electron_masses": 0.618, "unscreened_plasma_energy_eV": 0.71}, "undoped_in_a_uniform_background": {"gap_change_eV": 0.008, "fermi_level_below_the_valence_edge_eV": 0.081, "absorption_edge's_rise_eV": 0.153, "optical_mass_in_electron_masses": 0.593, "unscreened_plasma_energy_eV": 0.725}, "undoped_with_rigid_bands": {"fermi_level_below_the_valence_edge_eV": 0.081, "absorption_edge's_rise_eV": 0.145, "optical_mass_in_electron_masses": 0.592, "unscreened_plasma_energy_eV": 0.725, "states_at_the_fermi_level_per_eV_cm3": 4.3e+21}}, "band_at_the_fermi_surface": {"slope_over_the_undoped_band's": 0.96, "at_each_pair_of_k_points": [0.98, 0.95, 0.95, 0.96], "with_only_the_seven_nearest_put_down_to_the_array": 0.95, "with_the_array's_own_slowing": 0.91, "weight_kept_percent": 92, "on_the_dopant_percent": 3.7, "mostly_in_its_shell": "p", "on_the_replaced_atom_when_undoped_percent": 1.3}, "scattering_potential_for_holes_eV_ang3": 45.0}, "LAK, a meta-GGA made for gaps and bonding": {"k_mesh": "3×3×3, through Γ", "spin": "It was run without spin.", "outcome": "Each dopant gives 1 free hole to the host's valence band, or 2.3×10²⁰ cm⁻³.", "undoped_gap_eV": 1.41, "gap_change_eV": -0.022, "conduction_edge": {"shift_eV": 0.012, "weight_kept_percent": 100, "on_the_dopant_percent": 0.7}, "valence_edge": {"shift_eV": 0.033, "weight_kept_percent": 96, "on_the_dopant_percent": 3.0}, "free_holes": {"with_the_dopant": {"fermi_level_below_the_valence_edge_eV": 0.077, "fermi_level_below_the_conduction_edge_eV": 1.465, "absorption_edge's_rise_eV": 0.123, "optical_mass_in_electron_masses": 0.614, "unscreened_plasma_energy_eV": 0.712}, "undoped_in_a_uniform_background": {"gap_change_eV": 0.003, "fermi_level_below_the_valence_edge_eV": 0.08, "absorption_edge's_rise_eV": 0.152, "optical_mass_in_electron_masses": 0.592, "unscreened_plasma_energy_eV": 0.725}, "undoped_with_rigid_bands": {"fermi_level_below_the_valence_edge_eV": 0.08, "absorption_edge's_rise_eV": 0.148, "optical_mass_in_electron_masses": 0.591, "unscreened_plasma_energy_eV": 0.726, "states_at_the_fermi_level_per_eV_cm3": 4.3e+21}}, "band_at_the_fermi_surface": {"slope_over_the_undoped_band's": 0.96, "at_each_pair_of_k_points": [0.98, 0.96, 0.96, 0.96], "with_only_the_seven_nearest_put_down_to_the_array": 0.96, "with_the_array's_own_slowing": 0.93, "weight_kept_percent": 94, "on_the_dopant_percent": 3.4, "mostly_in_its_shell": "p", "on_the_replaced_atom_when_undoped_percent": 1.3}, "scattering_potential_for_holes_eV_ang3": 43.0}, "no_result": {"HSE06": "It wasn't run in this cell."}, "agreement": "The methods agree on the number of free carriers. At the undoped lattice the gap narrows in r²SCAN, TASK and LAK. Against the rigid bands', the optical mass changes by no more than 8% in r²SCAN, TASK and LAK."}, "run_times": ["PBEsol relaxation of a doped cell in VASP, 6 runs (64 atoms): 667 to 1,446 s each on 8 vCPUs (AMD EPYC, Intel Xeon).", "r²SCAN relaxation of a doped cell in VASP, 3 runs (64 to 128 atoms): 1,020 to 5,339 s each on 32 vCPUs (Intel Xeon).", "r²SCAN bands of the doped cell in VASP (128 atoms): 3,783 s on 32 vCPUs (AMD EPYC).", "r²SCAN bands of the undoped cell in VASP (128 atoms): 5,510 s on 32 vCPUs (AMD EPYC).", "r²SCAN bands of the undoped cell with carriers in a uniform background in VASP (128 atoms): 4,606 s on 32 vCPUs (AMD EPYC).", "TASK bands of the doped cell in VASP (128 atoms): 4,977 s on 32 vCPUs (AMD EPYC).", "TASK bands of the undoped cell in VASP (128 atoms): 4,018 s on 32 vCPUs (Intel Xeon).", "TASK bands of the undoped cell with carriers in a uniform background in VASP (128 atoms): 3,218 s on 32 vCPUs (AMD EPYC).", "LAK bands of the doped cell in VASP (128 atoms): 5,674 s on 32 vCPUs (Intel Xeon).", "LAK bands of the undoped cell in VASP (128 atoms): 5,283 s on 32 vCPUs (AMD EPYC).", "LAK bands of the undoped cell with carriers in a uniform background in VASP (128 atoms): 5,740 s on 32 vCPUs (AMD EPYC).", "r²SCAN stress of the doped cell in VASP (128 atoms): 3,290 s on 32 vCPUs (AMD EPYC).", "r²SCAN stress of the undoped cell in VASP (128 atoms): 3,482 s on 32 vCPUs (AMD EPYC)."]}